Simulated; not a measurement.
{"formula": "Sr2ZnSn3", "space_group": "P6_3/mmc", "property": "relaxed structure and formation energy", "method": {"name": "r²SCAN", "program": "dft", "known_error": "On alloys and other crystals with few anions or none in our tests, it missed measured formation enthalpies by 0.05 eV per atom and volumes by 1.5% on average. Its competing phases and elements may have used any of our builds. Put on one zero, their energies agreed within 0.13 meV per atom in nine of ten, but about one magnetic run in fifty ended in another state."}, "notes": ["A learned potential took the relaxation's first steps, and DFT finished it. No distortion of lower symmetry was looked for, except any that an order of spins or orbitals brings, so the crystal may be unstable against one.", "The values with spin–orbit coupling rest on a further run, with no atom moved. All the others leave it out.", "The hull is built from a list of measured and predicted phases of these elements, in the same method. Most of those were relaxed by a learned potential and then loosely by DFT, which in a few left the potential's cell as it was.", "The states at the Fermi level are averaged over about 0.1 eV.", "A label such as Sn1 counts that element's sites, in the structure's order.", "The formation energy is relative to fcc Sr (ferromagnetic in r²SCAN, unlike the real metal; the moments lower that metal by about 8 meV per Sr atom), hcp Zn and grey Sn.", "Our list of phases has no other structure of this formula, so none was compared.", "r²SCAN puts grey tin, the reference for Sn, about 0.1 eV per atom too far below white tin, the metal (against the real difference in Mehl et al., arXiv:2010.07168). So a metal's formation energy can be about 0.1 eV too high for each Sn atom, as our fit to measured intermetallics also finds, with a wide scatter. That changes its energy above the hull only where elemental Sn is a competing phase."], "values": {"formation_energy_eV_per_atom": -0.616, "energy_above_hull_meV_per_atom": 0, "cohesive_energy_eV_per_atom": 3.09, "band_gap_eV": 0.0, "states_at_fermi_level_per_eV_per_atom": 0.07, "unenhanced_sommerfeld_coefficient_mJ_per_K2_per_mol_of_atoms": 0.17, "density_g_per_cm3": 5.42, "volume_Å3_per_atom": 30.45, "magnetic_order": "none", "formation_energy_with_spin_orbit_eV_per_atom": -0.617, "band_gap_with_spin_orbit_eV": 0.0, "states_at_fermi_level_with_spin_orbit_per_eV_per_atom": 0.08, "dimensions_of_bonding": 3, "is_polar": false, "nearest_neighbours_Å": {"Zn–Sn": 2.66, "Sn–Sn": 2.92, "Sr–Sn": 3.38}, "neighbours": {"Sr": "6 Sn (3 at 3.38 and 3 at 3.50 Å) and 3 Zn at 3.50 Å", "Zn": "3 Sn at 2.66 Å and 6 Sr at 3.50 Å", "Sn1": "3 Zn at 2.66 Å and 6 Sr at 3.50 Å", "Sn2": "3 Sn at 2.92 Å and 3 Sr at 3.38 Å"}, "lowest_mixture_of_other_formulas": [{"formula": "SrSn2", "space_group": "P6_3mc", "share_of_atoms": 0.5, "formation_energy_eV_per_atom": -0.604, "structure_is_by_analogy": true}, {"formula": "SrZnSn", "space_group": "P6_3/mmc", "share_of_atoms": 0.5, "formation_energy_eV_per_atom": -0.62, "structure_is_from": "the Materials Project"}], "energy_above_that_mixture_meV_per_atom": -4}, "structure": {"cell": {"a": 4.614, "c": 19.818}, "sites": [["Sr", "4e", 0, 0, 0.1352], ["Zn", "2c", "1/3", "2/3", 0.25], ["Sn", "2d", "1/3", "2/3", 0.75], ["Sn", "4f", "1/3", "2/3", 0.0303]], "relaxed_in": "r²SCAN", "before_relaxation": {"source": "a calculated one, made by putting other elements into a structure from the Materials Project or the Crystallography Open Database and relaxing it with the learned potential PET-OMat", "space_group": "P6_3/mmc", "cell": {"a": 4.725, "c": 19.055}, "sites": [["Sr", "4e", 0, 0, 0.1338], ["Zn", "2c", "1/3", "2/3", 0.25], ["Sn", "2d", "1/3", "2/3", 0.75], ["Sn", "4f", "1/3", "2/3", 0.0293]]}}, "notes_on_the_results": {"notes": ["No moments survive from a start with parallel spins.", "It has no gap, as the valence and conduction bands overlap, by at least 0.35 eV.", "With spin–orbit coupling it has no gap, as the valence and conduction bands overlap by at least 0.29 eV. Without it there is none, as they overlap by at least 0.35 eV. The two overlaps come from different k-points, so a change in them needn't all be the coupling's."]}, "run_times": {"relaxation_and_ground_state": ["The learned potential PET-MAD, first guess at the structure, which DFT may not use (12 atoms): 16 s on 4 vCPUs (AMD EPYC).", "r²SCAN single point, 5 runs (12 atoms): from 8 s (128 k-points, light settings) to 27 s (128 k-points) on 4 vCPUs, summing to 71 s.", "r²SCAN relaxation (12 atoms, 98 k-points, 5 steps): 22 s on 4 vCPUs (Intel Xeon 6975P-C).", "r²SCAN single point with band energies, 3 runs (12 atoms, 162 k-points): from 14 s (bands at 22 k-points) to 70 s (bands at 217 k-points) on 4 vCPUs (AMD EPYC), summing to 2.2 min.", "r²SCAN single point with band energies (12 atoms, 162 k-points, bands at 22 k-points): 5 s on 16 vCPUs (AMD EPYC).", "r²SCAN single point with density of states (12 atoms, 98 k-points, 784-point k-mesh for the density of states): 9 s on 16 vCPUs (AMD EPYC).", "r²SCAN+SOC single point with density of states (12 atoms, 98 k-points, 784-point k-mesh for the density of states): 1.8 min on 16 vCPUs (AMD EPYC).", "r²SCAN+SOC single point with band energies (12 atoms, 98 k-points, bands at 10 k-points): 31 s on 4 vCPUs (Intel Xeon 6975P-C).", "Together these used 51 vCPU-minutes."]}}